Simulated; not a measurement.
{"material": "amorphous SiO₂/largely crystalline HfO₂ with an oxide layer of 75% Lu and 25% W", "family": "dipole layers between amorphous silica and largely crystalline hafnia", "design": {"dopant": "W", "codopant": "Lu", "share": 75}, "added_cations_1e14_per_cm2": {"Lu": 5.44, "W": 1.81}, "method": "Learned potentials made this structure. NEP89 quenched the two films, and PET-MAD relaxed them, and then, with every mass set to 25 u, melted the middle of the stack at 5000 K, held it at 3200 K for 4.5 ps, cooled it to 1400 K in 9 ps and then to 100 K, and relaxed it. r²SCAN at 500 eV (PAW, Γ point, dipole correction) then relaxed it for up to 12 steps, towards 0.12 eV/Å. Atoms tagged 0 stayed where the potentials put them, and those tagged 2 moved as one body. The undoped stacks' and crystalline oxides' values were calculated beforehand in the DFT code, with the same PAW files. A threshold shift is the vacuum step of a blank, which is the same stack with a layer of HfO₂, less this stack's.", "check_against_measurements": "This method missed its check: for six elements, differences between mean shifts were 0.32 V off, where 0.25 was allowed and predicting no change gives 0.44. That supports a large change's direction, and not its size. The other quantities are unchecked. No measured shift was compared for Lu. No measured shift was compared for W.", "limits": "There is no silicon channel, gate metal or fixed charge, and the layer was put at the interface by hand. The potentials have no explicit long-range electrostatics. PET-MAD's energies favour large dipoles more than r²SCAN's do, so it probably exaggerates differences between layers. The slab's free faces can set its gap. The melt's height is fixed by an assumed volume for each oxide, which the added thickness mostly repeats.", "note": "This is one small glass. Its step scatters from glass to glass by 0.6 to 1.2 V, depending on the layer, so only the mean of many is a prediction. A state's shares are as the DFT code divides it among the atoms, and another division would give other shares.", "zero_of_the_shifts": "The blank only adds HfO₂ to HfO₂, which should shift nothing, yet its vacuum step lies 0.26 ± 0.05 V from that of the stack with no layer, for an unknown cause. So the zero of these shifts is unsure by about that much, and those from the blank were mostly more negative than the measured ones. This layer's mean shift is negative from the blank and positive from the stack with no layer, so the calculation doesn't show which way it moves a threshold.", "threshold_shift_of_all_cells_V": {"mean": -0.104, "standard_error": 0.07, "cells": 127, "mean_from_the_stack_with_no_layer": 0.164}, "r2SCAN": {"vacuum_step_hafnia_less_silica_eV": 1.176, "slab_gap_eV": 2.569, "highest_filled_state_shares": {"O": 0.96, "Si": 0.0, "Hf": 0.04, "Lu": 0.0, "W": 0.0}, "lowest_empty_state_shares": {"O": 0.41, "Si": 0.02, "Hf": 0.0, "Lu": 0.02, "W": 0.55}, "threshold_shift_V": -2.852, "largest_force_left_eV_per_angstrom": 0.256, "dopants": {"Lu": {"effective_coordination_number": 4.96, "oxygen_bond_angstrom": 2.167, "share_of_its_oxygens_on_Si": 0.5, "share_of_its_oxygens_on_Hf": 0.54}, "W": {"effective_coordination_number": 4.04, "oxygen_bond_angstrom": 1.811, "share_of_its_oxygens_on_Si": 0.22, "share_of_its_oxygens_on_Hf": 0.22}}, "Si_O_Si_bridges": 39, "oxygens_on_one_Si": 18, "O_O_bonds": 0}, "structure_from_the_learned_potentials": {"cell_angstrom": [10.5, 10.5, 29.0], "elements": "O O O O Si O O Si Si Si O O Si O O O O Si Si O O O O O Si Si O Si O O O O O Si Si Si O Si Si Si Si O O O O O O Si O O O O O O O O O O Si Si Si O O Si O O Si O O O Si O O O Hf O O Hf O O O Hf O O Hf O Hf Hf O O O O Hf Hf Hf O O O Hf Hf O O O O O O O Hf Hf Hf Hf O O Hf Hf O O O O Hf O O Hf Hf O Hf O Hf O O O Hf O O O O O O Hf O O O O O O Lu O O Lu Lu O W Lu O Lu O Lu O O O O O O O W O O", "tags": "01001011111001110110111010011010100000000111001001101010000100000110111021211212122221222112111221122222221111111222111112112112121212122222121111111111111111111111111", "positions_angstrom": [[6.782, 2.084, 7.25], [9.285, 8.288, 10.236], [2.41, 1.189, 8.048], [6.141, 0.869, 5.011], [4.65, 8.495, 17.758], [6.708, 7.78, 6.279], [4.705, 6.132, 9.645], [0.414, 2.153, 10.458], [0.302, 4.958, 9.49], [5.85, 6.082, 10.857], [3.347, 10.431, 12.882], [4.824, 8.987, 5.132], [7.979, 6.825, 6.697], [5.745, 10.36, 12.131], [5.9, 4.514, 11.363], [9.558, 4.908, 10.588], [10.348, 5.186, 7.932], [2.648, 0.424, 9.476], [7.948, 7.809, 9.563], [9.706, 1.882, 7.653], [1.767, 1.241, 10.571], [5.277, 7.078, 11.974], [1.225, 6.073, 10.283], [5.014, 4.557, 7.448], [6.884, 10.348, 10.893], [10.426, 5.354, 6.317], [1.465, 5.712, 5.865], [8.071, 6.078, 17.119], [1.948, 9.352, 9.211], [2.702, 5.34, 8.143], [0.845, 3.411, 9.52], [10.083, 3.88, 5.76], [6.514, 6.386, 16.7], [9.359, 0.531, 8.487], [7.016, 2.098, 5.638], [4.957, 0.007, 5.739], [5.346, 5.989, 5.189], [6.513, 0.741, 8.107], [1.21, 9.049, 7.771], [5.143, 7.518, 5.799], [9.977, 2.309, 6.106], [7.245, 6.455, 10.131], [10.44, 2.831, 11.866], [7.724, 4.871, 18.234], [9.336, 6.486, 5.822], [7.905, 10.429, 8.126], [4.02, 10.402, 10.015], [2.366, 6.455, 7.016], [0.948, 1.643, 5.772], [6.745, 8.924, 10.048], [6.468, 0.991, 9.764], [7.331, 5.355, 6.886], [7.725, 1.831, 18.535], [8.602, 1.874, 5.298], [4.091, 3.574, 9.717], [1.222, 7.476, 7.561], [6.362, 3.542, 5.237], [3.753, 7.246, 6.662], [2.174, 0.802, 6.452], [4.522, 3.619, 11.304], [5.979, 4.816, 6.167], [10.334, 9.829, 8.046], [5.356, 10.391, 7.336], [4.13, 4.898, 8.764], [1.809, 9.721, 6.423], [4.476, 8.288, 16.166], [4.689, 0.889, 12.965], [3.577, 0.885, 5.631], [9.739, 1.123, 9.952], [7.097, 2.204, 13.488], [9.918, 4.369, 12.076], [8.545, 7.534, 8.017], [7.633, 5.555, 22.163], [0.99, 6.511, 17.403], [2.381, 6.674, 22.46], [8.235, 10.282, 11.769], [0.894, 3.767, 15.939], [9.383, 1.423, 22.461], [0.185, 9.412, 18.885], [7.631, 8.082, 21.971], [0.188, 9.018, 14.409], [4.131, 4.091, 23.56], [4.123, 2.834, 21.976], [5.882, 8.047, 23.922], [2.381, 1.426, 22.461], [1.803, 6.736, 19.966], [5.883, 6.673, 22.454], [4.131, 9.34, 23.557], [2.384, 5.24, 23.989], [4.246, 2.14, 17.805], [7.993, 9.928, 19.491], [0.628, 8.081, 21.973], [0.176, 7.501, 19.109], [4.104, 2.625, 19.788], [4.182, 0.764, 16.452], [5.885, 5.239, 23.983], [0.63, 2.832, 21.978], [5.555, 1.23, 20.278], [6.326, 0.298, 18.732], [5.882, 1.424, 22.459], [9.382, 2.796, 23.931], [2.379, 8.048, 23.929], [5.882, 10.488, 23.986], [2.383, 10.49, 23.987], [4.131, 0.309, 22.167], [7.631, 2.831, 21.975], [5.824, 3.815, 19.763], [2.579, 5.81, 18.364], [7.6, 7.937, 19.829], [0.63, 1.881, 16.141], [7.943, 3.39, 19.767], [2.646, 6.183, 14.439], [0.634, 1.88, 18.214], [0.631, 9.336, 23.558], [7.632, 9.336, 23.556], [9.382, 10.486, 23.988], [9.433, 0.763, 16.631], [4.021, 7.244, 18.565], [6.163, 6.689, 20.271], [0.795, 2.991, 19.914], [4.956, 1.121, 14.524], [7.632, 0.306, 22.169], [1.417, 10.422, 13.792], [2.312, 5.956, 12.535], [9.381, 8.045, 23.926], [9.578, 0.529, 18.676], [9.547, 1.715, 20.333], [7.633, 4.09, 23.556], [4.022, 5.15, 17.089], [9.381, 5.239, 23.985], [8.678, 7.32, 18.03], [0.632, 4.088, 23.562], [6.211, 0.457, 16.714], [5.881, 2.799, 23.927], [8.069, 9.656, 14.35], [0.632, 0.305, 22.168], [0.634, 5.554, 22.169], [2.38, 2.798, 23.933], [9.384, 6.672, 22.456], [4.123, 8.084, 21.973], [2.545, 4.078, 19.382], [4.131, 5.557, 22.168], [9.763, 4.222, 19.74], [0.487, 5.224, 12.987], [2.263, 0.685, 15.668], [0.737, 8.174, 10.668], [3.374, 4.426, 12.076], [6.149, 8.686, 18.425], [0.535, 5.686, 15.406], [7.706, 0.945, 15.39], [5.903, 4.72, 14.393], [7.392, 3.786, 14.174], [4.667, 6.263, 15.457], [4.126, 10.018, 18.07], [5.666, 5.522, 18.56], [9.278, 6.968, 20.391], [4.222, 8.857, 11.467], [2.428, 7.871, 11.966], [8.988, 5.769, 15.844], [9.102, 7.556, 12.741], [8.585, 4.517, 12.989], [0.188, 1.341, 14.218], [8.037, 3.173, 15.693], [2.406, 1.678, 20.371], [9.259, 9.221, 13.079], [0.352, 9.845, 12.089], [4.644, 2.194, 12.021]]}, "structure_after_r2SCAN": {"cell_angstrom": [10.5, 10.5, 29.0], "elements": "O O O O Si O O Si Si Si O O Si O O O O Si Si O O O O O Si Si O Si O O O O O Si Si Si O Si Si Si Si O O O O O O Si O O O O O O O O O O Si Si Si O O Si O O Si O O O Si O O O Hf O O Hf O O O Hf O O Hf O Hf Hf O O O O Hf Hf Hf O O O Hf Hf O O O O O O O Hf Hf Hf Hf O O Hf Hf O O O O Hf O O Hf Hf O Hf O Hf O O O Hf O O O O O O Hf O O O O O O Lu O O Lu Lu O W Lu O Lu O Lu O O O O O O O W O O", "tags": "01001011111001110110111010011010100000000111001001101010000100000110111021211212122221222112111221122222221111111222111112112112121212122222121111111111111111111111111", "positions_angstrom": [[6.782, 2.084, 7.25], [9.268, 8.052, 10.312], [2.41, 1.189, 8.048], [6.141, 0.869, 5.011], [4.426, 8.255, 17.668], [6.708, 7.78, 6.279], [4.671, 6.125, 9.665], [0.41, 2.106, 10.478], [0.253, 4.86, 9.478], [5.848, 5.992, 10.861], [3.319, 10.244, 12.761], [4.824, 8.987, 5.132], [7.979, 6.825, 6.697], [5.726, 10.271, 12.054], [5.854, 4.419, 11.309], [9.462, 4.792, 10.493], [10.348, 5.186, 7.932], [2.657, 0.416, 9.474], [7.928, 7.711, 9.575], [9.706, 1.882, 7.653], [1.763, 1.191, 10.58], [5.335, 7.009, 11.979], [1.202, 5.935, 10.271], [5.014, 4.557, 7.448], [6.881, 10.287, 10.847], [10.426, 5.354, 6.317], [1.465, 5.712, 5.865], [7.822, 5.817, 16.904], [1.97, 9.345, 9.183], [2.702, 5.34, 8.143], [0.826, 3.331, 9.484], [10.083, 3.88, 5.76], [6.282, 6.208, 16.533], [9.359, 0.531, 8.487], [7.016, 2.098, 5.638], [4.957, 0.007, 5.739], [5.346, 5.989, 5.189], [6.513, 0.741, 8.107], [1.21, 9.049, 7.771], [5.143, 7.518, 5.799], [9.977, 2.309, 6.106], [7.197, 6.345, 10.044], [10.418, 2.806, 11.857], [7.515, 4.646, 18.036], [9.336, 6.486, 5.822], [7.905, 10.429, 8.126], [4.04, 10.374, 9.95], [2.366, 6.455, 7.016], [0.948, 1.643, 5.772], [6.737, 8.854, 9.993], [6.456, 0.961, 9.75], [7.331, 5.355, 6.886], [7.542, 1.526, 18.29], [8.602, 1.874, 5.298], [4.059, 3.544, 9.671], [1.222, 7.476, 7.561], [6.362, 3.542, 5.237], [3.753, 7.246, 6.662], [2.174, 0.802, 6.452], [4.476, 3.532, 11.272], [5.979, 4.816, 6.167], [10.334, 9.829, 8.046], [5.356, 10.391, 7.336], [4.13, 4.898, 8.764], [1.809, 9.721, 6.423], [4.217, 8.219, 16.044], [4.622, 0.755, 12.867], [3.577, 0.885, 5.631], [9.74, 1.094, 9.948], [7.057, 2.321, 13.479], [9.769, 4.304, 12.013], [8.545, 7.534, 8.017], [7.458, 5.237, 21.893], [0.754, 6.167, 17.16], [2.206, 6.356, 22.19], [8.25, 10.227, 11.652], [0.521, 3.502, 15.489], [9.208, 1.104, 22.191], [0.05, 9.149, 18.49], [7.456, 7.763, 21.701], [0.033, 8.578, 14.258], [3.956, 3.772, 23.29], [3.948, 2.516, 21.707], [5.706, 7.729, 23.653], [2.206, 1.107, 22.191], [1.611, 6.453, 19.691], [5.708, 6.355, 22.185], [3.955, 9.021, 23.288], [2.209, 4.922, 23.72], [4.043, 1.83, 17.555], [7.896, 9.59, 19.201], [0.453, 7.762, 21.704], [-0.0, 7.251, 18.845], [3.912, 2.296, 19.545], [4.005, 0.372, 16.319], [5.709, 4.92, 23.714], [0.454, 2.513, 21.709], [5.398, 0.945, 20.048], [6.197, -0.025, 18.561], [5.707, 1.105, 22.19], [9.207, 2.477, 23.662], [2.204, 7.729, 23.659], [5.706, 10.169, 23.716], [2.207, 10.171, 23.718], [3.956, -0.01, 21.898], [7.456, 2.513, 21.706], [5.629, 3.503, 19.517], [2.353, 5.493, 18.127], [7.432, 7.617, 19.599], [0.456, 1.605, 15.853], [7.744, 3.083, 19.532], [2.422, 6.067, 14.335], [0.488, 1.617, 17.906], [0.456, 9.018, 23.289], [7.457, 9.017, 23.287], [9.207, 10.168, 23.718], [9.226, 0.647, 16.32], [3.804, 6.932, 18.33], [5.986, 6.377, 20.021], [0.608, 2.672, 19.661], [4.917, 0.946, 14.424], [7.457, -0.012, 21.9], [1.39, 9.977, 13.705], [2.199, 5.842, 12.423], [9.206, 7.726, 23.656], [9.42, 0.256, 18.354], [9.4, 1.374, 20.044], [7.458, 3.771, 23.286], [3.8, 4.894, 16.824], [9.205, 4.92, 23.716], [8.554, 7.038, 17.706], [0.457, 3.769, 23.293], [6.012, 0.057, 16.567], [5.705, 2.48, 23.658], [7.959, 9.703, 14.232], [0.457, -0.014, 21.898], [0.458, 5.235, 21.9], [2.205, 2.48, 23.663], [9.208, 6.354, 22.187], [3.948, 7.765, 21.704], [2.362, 3.767, 19.13], [3.956, 5.239, 21.899], [9.562, 3.892, 19.47], [0.328, 5.253, 12.833], [2.112, 0.33, 15.504], [0.76, 8.084, 10.555], [3.32, 4.333, 12.037], [5.942, 8.384, 18.282], [0.274, 5.494, 15.164], [7.339, 0.945, 15.279], [5.743, 4.719, 14.219], [7.3, 3.88, 14.293], [4.452, 6.147, 15.313], [3.932, 9.765, 18.048], [5.434, 5.214, 18.355], [9.116, 6.663, 20.106], [4.255, 8.728, 11.339], [2.454, 7.744, 11.86], [8.58, 5.384, 15.504], [8.502, 7.483, 12.782], [8.485, 4.433, 12.942], [0.152, 0.89, 13.94], [7.513, 3.058, 15.854], [2.216, 1.368, 20.098], [9.092, 9.058, 13.039], [0.287, 9.531, 11.996], [4.559, 2.081, 11.944]]}, "run_times": ["melt and quench of 2 cells with the learned potential PET-MAD, 64 runs (167 atoms): 3,317 to 6,830 s each on 4 vCPUs (AMD EPYC).", "r²SCAN relaxation, 128 runs (167 atoms): 148 to 882 s each on 16 vCPUs (AMD EPYC, Intel Xeon).", "HSE06 single point, 4 runs (167 atoms): 535 to 853 s each on 16 vCPUs (AMD EPYC, Intel Xeon)."]}